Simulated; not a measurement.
{"step": "Ni(dmap)2* + O* → Ni(CH3N(CH3)CH2C(CH3)O)(dmap)* + OH*", "abbreviations": {"dmap": "1-dimethylamino-2-propoxide, C5H12NO"}, "face": "Ni(111)", "about": "Part of a network of reactions for the thermal atomic layer deposition of Ni on itself. The slab was cut from the crystal at rev-vdW-DF2's lattice (a = 3.497 Å), and is 6.1 Å thick, with its lowest 50% of atoms held. It's a magnet in rev-vdW-DF2, with up to 0.7 μB on an atom, and the learned potentials that proposed its structures take no spin. In rev-vdW-DF2's tests of this slab with Cl, CO and an adatom, a finer k-mesh than the energies' moved an energy of adsorption by up to 0.01 eV (0.8%), a wider cell (where the site was the same) by 0.007 eV (0.4%), and more held layers by 0.01 eV (0.6%), where the percentages are of those energies' mean size. r²SCAN+rVV10 makes the clean slab a stronger magnet than rev-vdW-DF2 does (0.81 μB an atom against 0.65), and can stand apart on it: counted from CH₄ and H₂, it puts a C atom 0.48 eV higher, against at most 0.13 on the pure metals without spin.", "method": "Plane-wave PAW DFT in our DFT code. rev-vdW-DF2 made the structures and vibrations, from starts that learned potentials proposed, and r²SCAN+rVV10, optB88-vdW and RPBE are single points on those structures. optB88-vdW is close kin to rev-vdW-DF2, so their agreement shows little, and RPBE has no dispersion, so it binds large fragments too weakly. A star marks what is adsorbed. Each fragment is alone in its cell on a clean face, where a film that grows is crowded and rough. Energies are electronic, with no zero-point energy unless they say so. The slab is Ni100, with its lowest 50 atoms held, in a cell of 1.32 nm² by 25 Å, with a dipole correction. Its k-mesh is 2×2 shifted for structures and 2×2 shifted for energies, which are extrapolated from a Gaussian smearing of 0.2 eV. Each energy had a search for lower electronic states. rev-vdW-DF2's also tested for a magnet, and the other methods have spin only where it found one. Wavenumbers are with the slab held still, so by the reduced mass the stretch of a bond to one of its atoms is too low, by up to about half where that atom is much the lighter. Reactants and products are each at their lowest found, and apart, from runs that aren't among those timed here. For a metal complex that any cycle doses, a whole silane, H2, O2, O3 and N2O, that is only among the forms in which it lands from the gas. Atoms count as bonded within 1.22 times the sum of their covalent radii plus 0.1 Å, and hollows of different stacking aren't told apart.", "search": "The learned potential PET-MAD began 18 scans and 40 guesses with the bonds half made, and refined the lowest, which it also tried at 24 other places. Another learned potential climbed from 32 copies of the lowest tops. DFT tried 2 of the lowest paths, and a lower one may exist. Moves between sites and conformers are taken to be faster than the step. One calculator jumped between all these structures, which is the likely cause of any warning on its trajectory's energy.", "known_errors": ["Against 15 barriers of small molecules on Ru, Rh, Ir and NiAl, derived from measurements (three are those of functionals that match molecular beams, one of them RPBE), the mean absolute error was 0.41 eV (46% of the mean size) in rev-vdW-DF2, 0.50 (55%) in r²SCAN+rVV10, 0.35 (39%) in optB88-vdW and 0.16 (18%) in RPBE. On average rev-vdW-DF2 put the 7 from the gas 0.56 eV (77%) too low, the 5 splittings on the surface 0.29 eV (31%) too low and the 3 recombinations 0.28 eV (22%) too high. In rev-vdW-DF2, 29 differences between them of over 0.2 eV (0.87 on average) were 58% off, and 86% had the right sign. So rev-vdW-DF2 missed our pass mark (0.2 eV and 25%, with differences under 50% off and 85% right in sign). RPBE met it. Trends between faces are barely tested. No measured case had a halogen, a precursor or a large ligand, or was on Mo or a silicide.", "In all 26 whole reactions that were checked against tabulated enthalpies (of metal halides, carbonyls and RuO₄), all four methods put the way from the gaseous precursor to the film too far uphill, by a mean 1.6 to 1.9 eV a molecule (47% to 57% of the mean size). Their spread doesn't show this error, and how it's shared among the steps is unknown.", "A random 162 steps were searched again on PET-MAD alone, about three times as hard and from another seed. In rev-vdW-DF2 its top was over 0.1 eV lower (about 14% of a typical barrier) in 24, and that much higher in 11. Only 10 of the lower ones were converged saddles that lead to the products, and those were at most 0.5 eV lower.", "As a test of the program alone, VASP made r²SCAN+rVV10 single points on the same structures for 1099 steps of smaller fragments without spin. Its barriers differed from our DFT code's by a mean 0.004 eV (0.6% of their mean size), and by at most 0.03."], "outcome": "The top is a saddle that was converged on DFT's forces, with a negative curvature along its mode. DFT relaxations from its two sides gave the structures before and after it. Those could stop at 0.05 eV/Å, so either may be a shelf and no true minimum.", "top_above_the_reactants_eV": {"rev-vdW-DF2": 1.35, "r²SCAN+rVV10": 1.32, "optB88-vdW": 1.38, "RPBE": 1.38, "range": "0.06 eV, 4% of their mean size (0.06 eV without RPBE)"}, "reaction_energy_eV": {"rev-vdW-DF2": -0.2, "r²SCAN+rVV10": -0.3, "optB88-vdW": -0.12, "RPBE": 0.26, "range": "0.56 eV, 255% of their mean size (0.18 eV without RPBE)", "signs": "differ, but only by RPBE's"}, "rates": {"about": "By transition-state theory, at kT/h over the highest in free energy of the top and the two sides, with no tunnelling, diffusion or count of equivalent paths. Where two fragments meet, a constant is per site, and is to be multiplied by both coverages. The adsorbate's atoms vibrate harmonically on a rigid slab, with imaginary modes and those under 50 cm⁻¹ raised to that, which understates the entropy of what is loosely bound.", "°C": [200, 300, 400], "forward": {"rev-vdW-DF2_zero_point_change_to_the_top_eV": -0.19, "rev-vdW-DF2_prefactor_over_the_top_at_300_°C_per_s": "2.9e+13", "log10_rate_constant_per_s": {"rev-vdW-DF2": [1.0, 3.3, 4.9], "r²SCAN+rVV10": [1.3, 3.5, 5.1], "optB88-vdW": [0.8, 3.1, 4.7], "RPBE": [0.7, 3.0, 4.7], "range": [0.6, 0.5, 0.4], "range_without_RPBE": [0.5, 0.4, 0.4]}}, "backward": {"rev-vdW-DF2_zero_point_change_to_the_top_eV": -0.15, "rev-vdW-DF2_prefactor_over_the_top_at_300_°C_per_s": "8.2e+13", "log10_rate_constant_per_s": {"rev-vdW-DF2": [-1.0, 1.6, 3.5], "r²SCAN+rVV10": [-1.8, 1.0, 3.0], "optB88-vdW": [-0.4, 2.1, 3.9], "RPBE": [3.6, 5.5, 6.8], "range": [5.4, 4.5, 3.8], "range_without_RPBE": [1.4, 1.1, 0.9]}}}, "in_rev-vdW-DF2": {"apart": {"Ni(dmap)2*": "Ni to 2 Ni; O to 1 Ni (×2)", "O*": "O to 3 Ni", "Ni(CH3N(CH3)CH2C(CH3)O)(dmap)*": "Ni to 2 Ni; O to 1 Ni (×2); C to 1 Ni; N to 1 Ni", "OH*": "O to 3 Ni"}, "along_the_path": {"before": {"eV_against_the_top_on_the_structures_mesh": -1.35, "parting_C25–H26_Å": 1.1, "forming_H26–O40_Å": 2.2, "bonded": "Ni to 2 Ni; O to 1 Ni (×2); O to 3 Ni"}, "top": {"eV_against_the_top_on_the_structures_mesh": 0.0, "parting_C25–H26_Å": 1.57, "forming_H26–O40_Å": 1.11, "bonded": "Ni to 2 Ni; O to 1 Ni (×2); O to 3 Ni"}, "after": {"eV_against_the_top_on_the_structures_mesh": -0.53, "parting_C25–H26_Å": 3.27, "forming_H26–O40_Å": 0.97, "bonded": "Ni to 2 Ni; O to 1 Ni; O to 3 Ni"}}, "at_the_top": {"bonds_to_the_slab_Å": {"Ni1–Ni(s)": [2.45, 2.52], "O8–Ni(s)": [1.97], "O27–Ni(s)": [2.04], "O40–Ni(s)": [1.92, 1.94, 2.03]}, "own_bonds_Å": {"C2–C6": 1.52, "Ni1–O8": 1.89, "C6–O8": 1.43, "C6–C9": 1.53, "Ni1–N12": 2.27, "C9–N12": 1.48, "N12–C13": 1.47, "N12–C17": 1.47, "C21–C25": 1.5, "Ni1–O27": 1.9, "C25–O27": 1.35, "C25–C28": 1.52, "C28–N31": 1.47, "N31–C32": 1.47, "N31–C36": 1.47}, "bader_charge_e": -0.79, "bader_charges_e": {"Ni1": 0.72, "C2": 0.01, "C6": 0.49, "O8": -1.0, "C9": 0.31, "N12": -0.94, "C13": 0.32, "C17": 0.28, "C21": 0.01, "C25": 0.49, "O27": -1.06, "C28": 0.32, "N31": -0.94, "C32": 0.29, "C36": 0.33, "O40": -1.01}, "work_function_eV": {"clean": 5.34, "with_it": 3.43}, "d_band_centre_of_the_bonded_atoms_when_clean_eV": -1.46, "moment_of_the_cell_μB": {"clean": 64.57, "with_it": 64.64}, "largest_move_of_a_slab_atom_Å": 0.21, "wavenumbers_cm-1": "907i 53 60 60 80 92 100 108 116 126 131 146 160 166 177 182 187 196 208 218 241 246 262 266 272 284 293 305 317 331 364 390 418 419 431 435 453 489 494 521 581 600 652 821 829 834 868 897 903 918 956 1000 1003 1010 1010 1019 1036 1039 1062 1070 1075 1097 1105 1127 1141 1160 1167 1200 1233 1238 1249 1250 1276 1293 1323 1335 1341 1348 1370 1377 1379 1399 1401 1405 1405 1410 1410 1412 1415 1419 1421 1431 1432 1446 1448 1450 1462 2698 2851 2852 2855 2859 2869 2870 2878 2892 2896 2907 2923 2927 2965 2986 2990 2994 2995 2997 2999 3001 3041 3055", "structure_Å": "Ni1 0.00 0.00 2.16; C2 2.67 -2.93 3.30; H3 3.31 -3.10 2.41; H4 3.18 -2.21 3.95; H5 2.55 -3.89 3.82; C6 1.32 -2.38 2.86; H7 0.83 -3.13 2.19; O8 1.50 -1.15 2.15; C9 0.41 -2.14 4.07; H10 0.19 -3.11 4.57; H11 0.94 -1.50 4.79; N12 -0.84 -1.46 3.68; C13 -1.53 -0.89 4.84; H14 -1.89 -1.69 5.52; H15 -0.85 -0.24 5.42; H16 -2.39 -0.30 4.50; C17 -1.78 -2.40 3.05; H18 -1.30 -2.90 2.18; H19 -2.09 -3.18 3.77; H20 -2.66 -1.86 2.69; C21 -2.76 2.90 3.30; H22 -2.67 3.84 3.86; H23 -3.36 3.09 2.39; H24 -3.33 2.17 3.92; C25 -1.40 2.35 2.95; H26 -0.94 3.59 2.12; O27 -1.42 1.26 2.15; C28 -0.38 2.31 4.07; H29 -0.17 3.34 4.43; H30 -0.82 1.76 4.93; N31 0.86 1.62 3.68; C32 1.75 2.53 2.95; H33 2.08 3.37 3.59; H34 1.23 2.94 2.07; H35 2.64 1.97 2.60; C36 1.61 1.13 4.85; H37 0.97 0.51 5.49; H38 2.46 0.53 4.50; H39 1.99 1.97 5.46; O40 -0.71 4.35 1.34; Ni(s) -0.64 -1.19 0.03; Ni(s) 0.63 0.94 -0.01; Ni(s) 1.84 -1.21 0.21; Ni(s) -1.88 0.97 0.19; Ni(s) 0.64 5.23 0.09; Ni(s) -0.61 3.08 -0.09; Ni(s) -1.92 5.22 0.09"}}, "notes": ["Whatever has over nine atoms other than H is in a wider cell than the rest. Each energy is taken against its own cell's clean slab."], "run_times": ["a search for a fragment's poses with the learned potential PET-MAD (139 atoms): 2,435 s on 16 vCPUs (AMD EPYC).", "a search for a step's saddles with the learned potential PET-MAD (140 atoms): 6,031 s on 16 vCPUs (Intel Xeon).", "rev-vdW-DF2 search for a saddle and its ends in our DFT code, with the learned potential PET-MAD choosing the steps, 2 runs (140 atoms): 2,521 to 6,157 s each on 16 vCPUs (AMD EPYC, Intel Xeon).", "rev-vdW-DF2 relaxation of a slab in our DFT code (100 atoms): 535 s on 16 vCPUs (Intel Xeon).", "rev-vdW-DF2 single point on a slab in our DFT code, with a search for lower electronic states, 3 runs (100 to 140 atoms): 339 to 643 s each on 16 vCPUs (AMD EPYC, Intel Xeon).", "r²SCAN+rVV10 single point on a slab in our DFT code, with a search for lower electronic states, 2 runs (100 to 140 atoms): 732 to 760 s each on 16 vCPUs (AMD EPYC, Intel Xeon).", "optB88-vdW single point on a slab in our DFT code, with a search for lower electronic states, 2 runs (100 to 140 atoms): 447 to 526 s each on 16 vCPUs (AMD EPYC, Intel Xeon).", "RPBE single point on a slab in our DFT code, with a search for lower electronic states, 2 runs (100 to 140 atoms): 389 to 1,023 s each on 16 vCPUs (Intel Xeon).", "searches for saddles and their ends with a learned potential, and not DFT (140 atoms): 21 s on one shared H100.", "rev-vdW-DF2 force constants of an adsorbate by finite differences in our DFT code, 7 runs (140 atoms): 1,809 to 4,937 s each on 16 vCPUs (AMD EPYC, Intel Xeon)."]}